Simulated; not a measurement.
{"what": "Modifying a surface, as before an etch: added F, on bare Si₀.₅Ge₀.₅(100), with buckled dimers (p(2×2))", "coverage": "16 F atoms in the cell, which is 13.1 per nm², or 2 for each (1×1) cell of the unreconstructed face", "series": "The coverage changes, through 2, 4, 6, 8, 10, 12, 16 and 20 in the cell.", "method": "Plane-wave PAW DFT in our DFT code, with a smooth cutoff centred on 570 eV, a Γ-centred 3×3 mesh, a dipole correction, and Gaussian smearing of 0.02 eV, extrapolated to zero. Slabs and gases were relaxed in r²SCAN+rVV10. RPBE, rev-vdW-DF2 and HSE06 are single points on the r²SCAN+rVV10 structures and lattice, and of those only rev-vdW-DF2 has dispersion. The cell keeps the untreated lattice, so a modified layer can be strained. Energies have no zero-point, thermal or spin–orbit terms, and none is a barrier. Each slab's energy had a search for lower electronic states, spin-polarised ones included (a lighter one in HSE06). Each gas is the lowest of a few shapes, in each functional's own lowest spin, which needn't be the measured ground state.", "starting_surface": "Ge₂₈H₁₆Si₂₈, over 122.5 Å². The slab was cut from the bulk crystal, with 7 atomic layers and an H-capped back. The lowest 2 layers and their H are held. The alloy is one random arrangement, with each layer half Ge and every dimer Si–Ge, whereas Ge gathers at a real face.", "search": "Basin hopping with short anneals, on the learned potentials PET-MAD-XS and PET-MAD-S (1.6), which have no spin, tried 8,782 structures, with the added atoms on the surface, in its bonds and beneath it. From the lowest, 400 more were tried on another learned potential. In at least one round the lowest there didn't count, as part of its layer had come off or stood too high. The lowest structures at a neighbouring coverage (after a further search) and with other added elements were also tried here, first on a learned potential. The structure shown was missed by this coverage's own search, and found by a further search from a neighbouring coverage's lowest. The surface's own atoms could move, but none was added or lost. A structure didn't count if a molecule had come off, if two like added atoms had bonded, if one lay among the held atoms, or if it stood over 6 Å above the starting top. In a rebuilt layer Si and Ge could change places, so its mean, and its step from a plain overlayer, can include that gain. DFT calculated 25 of them and relaxed 15, with PET-MAD-S choosing the optimiser's steps. The lowest in this cell needn't be the real surface's form, nor one that it can reach.", "known_errors": "This kind's check against measurements passed for structures, and missed for energies and levels. In r²SCAN+rVV10, 25 bond lengths of adatoms on metals, Si and Ge were off by a mean 1.3% (0.03 Å), and the commonest site was right in all 30 layers, though for I on Ni(100) the lowest structure was a rebuilt one, and not the measured overlayer. It overbound H, O, Cl and I on metals by a mean 12% of the bond to the free atom (0.41 eV in 14 cases, against a mark of 8%), and by 28% in the four with a halogen. On those 14, rev-vdW-DF2 erred by 12% and RPBE by 5%. They take the lowest calculated coverage, which can be below the measured one. In r²SCAN+rVV10, eight changes of a work function, ionisation energy or electron affinity were off by a mean 38% (0.51 eV, against a mark of 25%), and 11 of 12 measured signs were right. The largest error was 87% (2.6 eV), for O on diamond, where the search found a rebuilt layer that the real surface needn't have. No binding energy was checked on a semiconductor. Against nine measured enthalpies of reactions among main-group gases, the bare electronic energies were off by a mean 2% (0.16 eV) in r²SCAN+rVV10, 8% in RPBE, 5% in rev-vdW-DF2 and 2% in HSE06. Against four of tungsten's fluorides, which also lack spin–orbit coupling, r²SCAN+rVV10 overbound by a mean 7% (0.9 eV). Removal energies haven't been checked against measurements, and aren't etch rates. They can jump by several eV between coverages, with how well the hole heals. Of about 1,600 whose remaining atoms another calculation also reached, a fifth were over 10% lower with the rest in its lowest known form. RPBE's removal energies can be far below the others'. In one test each on Si, TiN and HfO₂, relaxing the slabs in RPBE at its own volume raised them by 1, 5 and 19% (up to 0.65 eV), which closed under a fifth of that difference. A second search, twice as hard and from another seed, ended over 0.05 eV a cell above or below the first in 3 of 78 plain overlayers, and in 33 of 76 rebuilt layers. Those 33 differed by a median 3% of the mean reaction energy (0.04 eV), and four by over 10%. On the same structures and one k-point, VASP differed from our DFT code by a mean 0.7% in both 173 reaction energies (0.01 eV) and 100 removal energies (0.03 eV). Lower structures can still have been missed. A rebuilt layer's shift of levels depends on the structure that its search ended in, which all the methods share. In 76 such layers a second search moved it by a mean 22% (0.24 eV) in r²SCAN+rVV10, and by up to 2 eV, with a change of sign. It moved 78 plain overlayers' shifts by a mean 4%, and seven of those by 0.05 to 0.5 eV.", "lowest_structure_in_r²SCAN+rVV10": "Back bonds broken in the cell: 13. Added atoms that lie beneath a neighbour: 0. Atoms other than H, N, O, S and halogens that lie over 1.2 Å from the starting places that they best match: 4 Ge (up to 5.1 Å) and 5 Si (up to 3.9 Å; 4 lifted by over 1.5 Å, and at most 3.5). With so many moved, another matching of the atoms could give far fewer broken and new bonds. New bonds among the surface's own atoms: 4 Ge–Si and 5 Ge–Ge.", "reaction_energies_eV (negative is downhill)": [{"reaction": "1/2 F₂(g) → F(surface)", "mean_from_the_starting_surface": {"r²SCAN+rVV10": -4.48, "RPBE": -4.02, "rev-vdW-DF2": -4.21, "HSE06": -4.37}, "methods_on_its_sign": "they agree", "mean_from_12_to_16_in_the_cell": {"r²SCAN+rVV10": -4.29, "RPBE": -3.97, "rev-vdW-DF2": -4.04, "HSE06": -4.25}}, {"reaction": "F(g) → F(surface)", "mean_from_the_starting_surface": {"r²SCAN+rVV10": -5.34, "RPBE": -5.0, "rev-vdW-DF2": -5.39, "HSE06": -5.14}, "methods_on_its_sign": "they agree"}, {"reaction": "HF(g) → F(surface) + 1/2 H₂(g)", "mean_from_the_starting_surface": {"r²SCAN+rVV10": -1.66, "RPBE": -1.32, "rev-vdW-DF2": -1.5, "HSE06": -1.46}, "methods_on_its_sign": "they agree"}], "taking_off_an_atom": {"about": "The energy to take one atom of the surface into the gas, alone or with ligands from within 5 Å. PET-MAD-S ranked up to 12 unlike atoms that have enough within that reach, mostly with only their own and the nearest others, and DFT relaxed what the easiest of those left behind. That had no further search, so each value is an upper bound on its reaction's energy in this cell. A lone atom was taken from a modified site. Bonds and moves are net changes, since a like atom can drop into the hole. Only these products were tried.", "from_this_surface": [{"leaves_as": "SiF₃(g)", "its_unpaired_electrons_in_r²SCAN+rVV10": 1, "energy_eV": {"r²SCAN+rVV10": 3.03, "RPBE": 2.36, "rev-vdW-DF2": 2.86, "HSE06": 2.77}, "methods_on_the_sign": "they agree", "bonds_cut": {"Ge–Si": 1}, "its_ligands": "It had 3 of its 3 ligands already.", "atoms_tried": 7, "largest_move_of_the_rest_Å": 0.86}, {"leaves_as": "SiF₄(g)", "its_unpaired_electrons_in_r²SCAN+rVV10": 0, "energy_eV": {"r²SCAN+rVV10": 1.84, "RPBE": 1.17, "rev-vdW-DF2": 1.76, "HSE06": 1.48}, "methods_on_the_sign": "they agree", "bonds_cut": {"Ge–Si": 1, "Si–F": 1}, "its_ligands": "It had 3 of its 4 ligands, and took 1 from other atoms.", "atoms_tried": 7, "largest_move_of_the_rest_Å": 0.56}, {"leaves_as": "GeF₄(g)", "its_unpaired_electrons_in_r²SCAN+rVV10": 0, "energy_eV": {"r²SCAN+rVV10": 6.12, "RPBE": 5.02, "rev-vdW-DF2": 5.78, "HSE06": 5.67}, "methods_on_the_sign": "they agree", "bonds_cut": {"Ge–Si": 3, "Ge–Ge": 1, "Si–F": 4}, "net_bonds_gained_by_the_rest": {"Si–Si": 2, "Ge–Si": 1}, "its_ligands": "It had none of its 4 ligands, and took 4 from other atoms.", "atoms_tried": 9, "largest_move_of_the_rest_Å": 2.35}], "from_the_starting_surface": [{"leaves_as": "Si(g)", "its_unpaired_electrons_in_r²SCAN+rVV10": 2, "energy_eV": {"r²SCAN+rVV10": 5.72, "RPBE": 4.77, "rev-vdW-DF2": 5.21, "HSE06": 5.53}, "methods_on_the_sign": "they agree", "bonds_cut": {"Ge–Si": 3}, "atoms_tried": 8, "largest_move_of_the_rest_Å": 0.72}, {"leaves_as": "Ge(g)", "its_unpaired_electrons_in_r²SCAN+rVV10": 2, "energy_eV": {"r²SCAN+rVV10": 5.24, "RPBE": 4.19, "rev-vdW-DF2": 4.74, "HSE06": 4.98}, "methods_on_the_sign": "they agree", "bonds_cut": {"Ge–Ge": 3, "Ge–Si": 1}, "net_bonds_gained_by_the_rest": {"Ge–Si": 1}, "atoms_tried": 8, "largest_move_of_the_rest_Å": 2.6}]}, "the_modified_layer": {"about": "All in r²SCAN+rVV10, as means over each group. For the surface's own atoms, two numbers are the values before and after the modification. Bonds are judged by distance. A back bond joins two of the starting surface's atoms, other than H and terminal groups, and counts as broken once it's 25% longer or another atom has gone into it. ICOHP (more negative for a stronger covalent bond, and not a bond energy) and the bond order ICOBI come from our DFT code's own, still provisional projection, and compare only between bonds of the same elements. Bader's charges are left out where their basins are in doubt. Löwdin's depend on the projection, and show only trends.", "added_atoms": [{"atoms": "16 F, bonded to 1 Si", "height_over_those_Å": 0.69, "Bader_charge_e": -0.86, "Löwdin_charge_e": -0.46, "F–Si": {"length_Å": 1.583, "range_Å": [1.57, 1.62], "ICOHP_eV": -8.64, "ICOBI": 0.69}}], "lowest_and_highest_added_atom_over_the_starting_top_Å": [-0.71, 2.91], "mean_distance_to_the_nearest_like_added_atom_Å": {"F": 2.71}, "the_surface's_atoms": [{"atoms": "4 Si, bonded to 1 F of the added atoms", "rise_Å": 0.1, "Bader_charge_e": [0.12, 1.0], "change_of_Löwdin_charge_e": 0.62, "back_bonds_an_atom": {"before": 3.8, "kept": 2.5, "broken": 1.2, "new": {"Ge": 0.5}}, "kept_back_bonds": {"to": "Ge, Si", "length_Å": [2.391, 2.399], "ICOHP_eV": [-5.27, -5.46], "ICOBI": [0.895, 0.875]}}, {"atoms": "4 lifted Si, bonded to 3 F of the added atoms", "rise_Å": 2.56, "Bader_charge_e": [0.04, 2.66], "change_of_Löwdin_charge_e": 1.55, "back_bonds_an_atom": {"before": 3.2, "kept": 1.0, "broken": 2.2}, "kept_back_bonds": {"to": "Ge", "length_Å": [2.439, 2.362], "ICOHP_eV": [-5.13, -6.13], "ICOBI": [0.957, 0.847]}}], "broken_back_bonds_in_the_cell": 13}, "levels_eV": {"about": "The edges are the highest filled and lowest empty levels on the mesh, from the vacuum over the top face. The whole slab's are often states of its untreated back, so the upper half's take only levels with a third or more of their weight above about the starting slab's middle, and can jump by 1 eV or more as a level crosses that share. They are a thin slab's, which may be surface states, and aren't the bulk's ionisation energy or electron affinity.", "edges": {"r²SCAN+rVV10": {"before": {"whole_slab": [-5.28, -4.82], "upper_half": [-5.28, -4.82]}, "after": {"whole_slab": [-6.5, -5.21], "upper_half": [-6.5, -5.21]}}, "HSE06": {"before": {"whole_slab": [-5.42, -4.61], "upper_half": [-5.42, -4.61]}, "after": {"whole_slab": [-6.82, -5.13], "upper_half": [-6.82, -5.13]}}}, "rise_of_the_vacuum_level_over_the_held_atoms'_potential": {"r²SCAN+rVV10": 1.14, "RPBE": 1.18, "rev-vdW-DF2": 1.24, "HSE06": 1.31}}, "other_structures": {"others_that_r²SCAN+rVV10_relaxed_to_within_0.01_to_0.2_eV_a_cell": 0, "some_with_other_sites_or_bonds (which needn't be the next lowest)": [{"r²SCAN+rVV10_energy_above_this_one_eV_a_cell": 1.07, "added_atoms": "15 F bonded to 1 Si; 1 F bonded to 1 Ge. Broken bonds of the surface's own: 9. New ones: 4."}]}, "structure": {"about": "Relaxed in r²SCAN+rVV10, in Cartesian Å, and without its 48 deepest atoms.", "cell": [[11.067, 0.0, 0.0], [0.0, 11.067, 0.0], [0.0, 0.0, 29.0]], "added": ["F 10.97 4.92 14.45", "F 2.17 7.14 14.17", "F 3.31 3.25 14.15", "F 1.11 1.96 14.13", "F 3.89 9.01 14.08", "F 1.50 9.45 13.31", "F 3.23 0.85 13.27", "F 10.55 7.12 13.21", "F 8.80 5.29 13.16", "F 8.21 2.28 13.05", "F 5.37 5.64 12.64", "F 7.09 0.06 12.54", "F 5.72 2.22 12.52", "F 9.94 10.08 11.38", "F 7.71 7.67 10.88", "F 4.91 10.53 10.83"], "others": ["Si 2.45 2.22 13.34", "Si 2.66 8.38 13.34", "Si 10.35 5.56 13.16", "Si 7.12 1.58 12.16", "Ge 1.95 2.96 11.16", "Ge 3.19 7.70 11.14", "Si 4.91 5.95 11.14", "Ge 0.18 4.75 11.12", "Ge 3.92 4.06 10.00", "Ge 1.30 6.68 9.94", "Ge 7.59 2.01 9.88", "Si 6.77 6.84 9.87", "Si 10.33 10.36 9.86", "Si 4.08 9.55 9.84", "Ge 1.03 1.13 9.69", "Ge 9.45 3.82 9.65", "Ge 0.02 8.37 8.66", "Ge 5.58 2.82 8.64", "Ge 8.46 0.11 8.58", "Si 2.75 11.00 8.51", "Si 8.21 5.53 8.51", "Si 5.58 8.34 8.49", "Ge 2.70 5.43 8.39", "Si 11.02 2.70 8.22"]}, "beyond_DFT": {"method": "The RPA is exact exchange and the random-phase approximation's correlation on PBEsol's orbitals, in our DFT code, as single points without spin on the r²SCAN+rVV10 structures, and rSE adds renormalised single excitations. The slabs have one shifted k-point, or 2×2 where that needed a large correction, and 10 Å or more of vacuum, and the response a cutoff of 200 eV, with our DFT code's own corrections for the mesh and that cutoff. A 2×2 mesh moved three such energies by at most 2%, and six with large corrections by 1 to 22% (about 0.02 eV at most). 400 eV moved three on Si(100) by about 1%. These values haven't been checked against measurements.", "k_mesh": "1×1", "reaction": "1/2 F₂(g) → F(surface)", "mean_from_the_starting_surface_eV": {"RPA": -4.27, "RPA+rSE": -4.39}}, "run_times": ["r²SCAN+rVV10 relaxation of the starting surface in our DFT code, with other functionals' single points (72 atoms): 2,432 s on 16 vCPUs (Intel Xeon).", "r²SCAN+rVV10 relaxations of a gas in our DFT code, with other functionals' single points, 9 runs (1 to 5 atoms): 29 to 1,851 s each on 8 vCPUs (AMD EPYC).", "relaxations with the treatment undone, on the learned potential PET-MAD-S (1.6): 43 s on 16 vCPUs (AMD EPYC 9755).", "r²SCAN+rVV10 relaxations of the surfaces that products leave behind, in our DFT code, with other functionals' single points (71 atoms): 6,464 s on 16 vCPUs (AMD EPYC).", "HSE06 single points in our DFT code, from r²SCAN+rVV10's states (71 atoms): 4,249 s on 32 vCPUs (AMD EPYC 9755).", "basin hopping on the learned potentials PET-MAD-XS and PET-MAD-S (1.6), 5 runs (88 atoms): 1,765 to 3,153 s each on 16 vCPUs (AMD EPYC).", "random changes to structures, with no calculation, 2 runs: 5 to 6 s each on 4 vCPUs (AMD EPYC).", "relaxations with a learned potential, and not DFT, 5 runs (88 atoms): 1 to 43 s each on one shared H100.", "r²SCAN+rVV10 relaxations of a coverage's candidates in our DFT code, with other functionals' single points, 3 runs (88 atoms): 834 to 8,240 s each on 16 vCPUs (AMD EPYC, Intel Xeon, Intel Xeon 6975P-C).", "r²SCAN+rVV10 relaxations of the surfaces that products leave behind, in our DFT code, with other functionals' single points (83 atoms): 7,081 s on 32 vCPUs (AMD EPYC 9755).", "HSE06 single points in our DFT code, from r²SCAN+rVV10's states (88 atoms): 129 s on one H100.", "a look for atoms to remove, on the learned potential PET-MAD-S (1.6): 79 s on 32 vCPUs (AMD EPYC 9755).", "the RPA on PBEsol's orbitals, in our DFT code, 3 runs (2 to 88 atoms): 12 to 76 s each on one H100."]}